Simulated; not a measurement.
{"formula": "Cd2ZnTe3", "space_group": "Cc", "property": "point defect", "of": {"defect": "F on Te's site", "site": ["Te", "4a", 0.1423, 0.0843, 0.3832]}, "method": {"name": "HSE06 supercell at one k-point, with the atoms held where r²SCAN+rVV10 left them after a search in PBEsol, and corrected for its size", "program": "VASP 6.6.1, with our DFT code for the band gap and the permittivities, and pydefect 0.10.1 for the correction", "known_error": "Twenty donors' levels were 0.13 eV from measured ones on average, but the eight deeper than 0.1 eV were 0.3 off and the worst 1.2."}, "notes": ["Charges from +1 to −3 were calculated, in a supercell of 48 atoms whose images lie 11.9 Å apart. There, at one mean-value k-point, away from Γ, VASP relaxed 19 defect structures with PBEsol, and then, with r²SCAN+rVV10, the best at each charge that the defect held. A relaxation stops, often at its first step in the second functional, once it is predicted to gain under 4 meV more in the first or 8 meV in the second, and that gain is counted. One that runs out of steps may have up to 50 meV left. The size correction (after Kumagai and Oba) uses a static permittivity of 10.5 to 10.6 by axis. Of three sites it is on the one that is lowest at a charge of +1, by 0.11 and 0.31 eV in PBEsol. Its other charges were started only there, and on another site its levels may differ.", "Only the nearest neighbours are listed, so longer bonds may be left out.", "The remaining notes are on the crystal's structure and ground state.", "The gap in r²SCAN+rVV10 is typically 20 to 30% too narrow, by our tests.", "With spin–orbit coupling a gap in r²SCAN+rVV10 is usually too narrow, so it needn't be nearer the real one than the gap without."], "structure": {"cell": {"a": 7.791, "b": 13.542, "c": 7.771, "beta": 109.16}, "sites": [["Cd", "4a", 0, 0.0845, 0], ["Cd", "4a", 0.0022, 0.2542, 0.4994], ["Zn", "4a", 0.0006, 0.4203, 0.9987], ["Te", "4a", 0.1166, 0.4253, 0.3602], ["Te", "4a", 0.1208, 0.2601, 0.8823], ["Te", "4a", 0.1423, 0.0843, 0.3832]], "relaxed_in": "r²SCAN+rVV10", "starting_structure": "a calculated one from the Alexandria database"}, "values": {"host_band_gap_eV": 1.76, "stable_charges": [1, -1], "transition_levels": [{"charges": "+1/-1", "above_valence_band_eV": 1.23, "below_conduction_band_eV": 0.53}]}, "ground_state": {"method": "r²SCAN+rVV10", "program": "our DFT code", "energy_above_hull_meV_per_atom": 4, "magnetic_order": "none"}, "notes_on_the_results": {"notes": ["VASP then ran HSE06 on four of the defect's structures and on the perfect cell, with the atoms held. Those are the states that were stable in r²SCAN or might become so, and the hybrid hasn't tested any other charge. The valence-band top is the perfect cell's highest level, moved by r²SCAN's step from its k-point to the true top, and the gap of 1.8 eV is HSE06's by our DFT code. These values leave out spin–orbit coupling, which narrows the ground state's gap by 0.26 eV.", "As the Fermi level rises through the gap, the defect's charge goes from +1 to −1. (+1/−1) lies 1.23 eV above the valence-band top and 0.53 eV below the conduction-band bottom. It takes more than one electron at once (negative U), and there the charge 0 lies 0.42 eV higher.", "Counting from the valence-band top, the study from r²SCAN+rVV10's energies, in the same gap, has (+1/−1) at 1.06 eV.", "At a charge of +1, it has 3 Cd at 2.36 to 2.44 Å, where Te had 1 Zn at 2.64 Å and 3 Cd at 2.82 Å (of which 1 Zn is now 4.05 Å away), and lies 0.8 Å off the site. At a charge of −1, it has 1 Zn at 1.96 Å and 2 Cd at 2.27 to 2.95 Å, where Te had 1 Zn at 2.64 Å and 3 Cd at 2.82 Å (of which 1 Cd is now 3.27 Å away), and lies 1.3 Å off the site, and 2 Cd atoms have moved 0.8 to 0.9 Å towards the defect's site."]}, "run_times": {"this_property": ["Our DFT code, r²SCAN single point, 2 runs (12 atoms): 16 s (3×3×3 k-mesh) and 49 s (108 k-points) on 4 vCPUs (AMD EPYC).", "Our DFT code, r²SCAN single point with band energies (12 atoms, 3×3×3 k-mesh, bands at 80 k-points): 20 s on 16 vCPUs (AMD EPYC).", "Our DFT code, r²SCAN single point with band energies, 2 runs (12 atoms): 19 s (3×3×3 k-mesh, bands at 5 k-points) and 30 s (60 k-points, bands at 4 k-points) on 4 vCPUs.", "Our DFT code, HSE06 single point (12 atoms, 36 k-points): 2.8 min on 16 vCPUs (AMD EPYC).", "Our DFT code, r²SCAN DFPT Γ-point phonons, permittivity and Born charges with their ground state (12 atoms, 4×4×4 k-mesh, 6×6×6 k-mesh for the density and further k-points of its own for the field's response): 3.5 min on 16 vCPUs (AMD EPYC).", "pydefect, finite-size charge corrections, 22 runs: 2 to 4 s each on 4 vCPUs (AMD EPYC), summing to 51 s.", "Its runs, timed or not, include those on the perfect crystal, and the semilocal search for the defect's structures."]}}